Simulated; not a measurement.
{"formula": "Zr3TiFe8", "space_group": "R3m", "property": "Bader charges", "method": {"name": "r²SCAN, with Bader's analysis of the density", "program": "our DFT code", "known_error": "In our tests on over 100 crystals, our DFT code's and VASP's mean charges of an element differed by 0.01 e in the median, and by about 0.3 e at most, in perchlorates, where our DFT code's match a calculation with all the electrons."}, "notes": ["A Bader charge is not an oxidation state: in a salt it's usually smaller, and in an alloy it also counts how the atoms share the space.", "Our own script averages the atoms' charges, and gives any maximum of the density on a bond between two like atoms of a non-metal or metalloid to those atoms.", "Electrons between the atoms, as in an electride, count as an atom's unless the density has a maximum there.", "The remaining notes are on the crystal's structure and ground state.", "r²SCAN puts the magnetic metals Cr, Fe and Co too low in energy beside many of their compounds, so one that has been made can seem unstable, most of all where that element is among its competing phases.", "r²SCAN can give a metal moments that are too large, or that the real one lacks, and can choose the wrong order."], "structure": {"cell": {"a": 4.975, "c": 24.377}, "sites": [["Zr", "3a", 0, 0, 0], ["Zr", "3a", 0, 0, 0.1263], ["Zr", "3a", 0, 0, 0.5036], ["Ti", "3a", 0, 0, 0.6271], ["Fe", "3a", 0, 0, 0.3139], ["Fe", "3a", 0, 0, 0.8142], ["Fe", "9b", 0.167, 0.833, 0.3966], ["Fe", "9b", 0.1668, 0.8332, 0.8983]], "relaxed_in": "r²SCAN", "starting_structure": "a calculated one from the Materials Project"}, "values": {"mean_charges_e": {"Zr": 1.34, "Ti": 1.2, "Fe": -0.65}, "mean_basin_volumes_Å3": {"Zr": 14.4, "Ti": 11.6, "Fe": 14.9}}, "ground_state": {"method": "r²SCAN", "program": "our DFT code", "energy_above_hull_meV_per_atom": 2, "magnetic_order": "ferrimagnetic"}, "run_times": {"this_property": ["Our DFT code, r²SCAN single point with Bader charges (12 atoms, 500 k-points, spin-polarised): 46 s on 16 vCPUs (AMD EPYC)."]}}